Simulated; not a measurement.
{"material": "amorphous Al₆₈Hf₂₀Nb₁₂ oxide", "nominal_atomic_percent": {"Al": 25.0, "Hf": 7.35, "Nb": 4.41, "O": 63.24}, "how_its_cells_were_made": "The learned potential PET-MAD-S 1.6 cooled 6 melts of about 102 atoms (starting temperature 3000 to 3500 K) at 66 to 78 K/ps, with its pressure corrected to DFT's, to 45% of their starting temperature, and then to 300 K in a few ps. VASP, in r²SCAN+rVV10 without spin, then relaxed each glass's atoms and volume at 0 K. Springs kept the hot anions from pairing. So fast a quench leaves more disorder than a real glass has, and the composition may really crystallise or unmix.", "cell": "Number 4 of 6. One cell's values scatter about the glass's.", "atoms_in_the_cell": {"Al": 26, "Hf": 8, "Nb": 4, "O": 65}, "structure": {"method": "A learned potential's quench, last relaxed in r²SCAN+rVV10 by our DFT code.", "cubic_cell_side_angstrom": 10.489, "positions_angstrom": {"Al": [[5.46, 5.97, 1.06], [0.82, 7.7, 9.82], [9.31, 2.27, 2.21], [3.49, 3.69, 7.8], [1.01, 4.48, 9.17], [6.13, 3.45, 2.67], [1.51, 2.71, 2.82], [4.14, 8.44, 4.98], [4.92, 1.04, 8.35], [6.07, 8.43, 3.18], [4.81, 6.66, 8.27], [3.24, 2.9, 5.24], [5.6, 2.97, 10.22], [5.95, 8.44, 0.04], [1.37, 8.64, 4.56], [8.47, 5.28, 1.54], [2.36, 9.47, 7.22], [8.74, 3.06, 9.94], [3.02, 9.7, 9.78], [8.92, 9.86, 3.91], [0.36, 5.65, 3.63], [6.82, 0.67, 1.77], [0.93, 1.5, 5.92], [10.06, 4.35, 6.76], [2.84, 1.95, 0.04], [3.36, 8.13, 1.71]], "Hf": [[8.16, 6.52, 8.63], [6.63, 3.95, 7.24], [2.74, 4.79, 1.03], [9.99, 8.77, 6.89], [4.93, 5.3, 4.78], [8.0, 6.68, 4.69], [6.59, 9.39, 7.14], [2.02, 6.04, 6.08]], "Nb": [[8.42, 10.08, 9.7], [0.73, 10.01, 1.58], [8.62, 2.01, 5.04], [5.7, 0.76, 4.7]], "O": [[9.21, 6.01, 2.99], [7.03, 9.87, 0.6], [2.83, 9.47, 5.46], [8.54, 6.03, 10.46], [3.87, 6.86, 5.62], [7.28, 8.34, 9.17], [1.72, 9.65, 3.08], [6.09, 6.83, 4.08], [4.78, 3.75, 6.15], [2.54, 2.48, 6.84], [4.23, 9.07, 0.39], [3.7, 6.38, 1.63], [1.72, 8.31, 0.9], [8.76, 1.31, 10.3], [6.78, 4.96, 1.92], [7.68, 2.42, 6.61], [6.31, 5.86, 7.86], [4.19, 1.68, 4.36], [6.29, 2.3, 1.33], [5.41, 0.68, 6.6], [1.99, 0.43, 0.11], [10.09, 9.24, 10.25], [1.35, 5.85, 10.27], [0.87, 10.46, 6.92], [7.8, 8.46, 3.7], [6.69, 2.39, 4.05], [6.45, 0.21, 8.74], [6.96, 4.96, 5.33], [1.35, 7.94, 6.49], [0.41, 1.56, 1.99], [10.06, 8.72, 4.87], [9.0, 3.61, 1.13], [6.17, 7.59, 1.59], [7.71, 0.2, 5.17], [8.7, 10.05, 7.81], [2.07, 8.55, 8.84], [10.16, 2.7, 6.25], [10.06, 7.38, 8.47], [3.46, 0.01, 8.25], [7.14, 3.47, 9.38], [9.28, 3.21, 3.71], [10.38, 5.45, 5.34], [5.87, 10.31, 2.95], [1.75, 2.2, 4.45], [3.49, 5.51, 7.83], [4.16, 8.42, 3.23], [4.47, 1.5, 10.14], [4.69, 4.39, 0.37], [1.06, 4.94, 7.5], [1.53, 6.95, 4.03], [5.69, 9.2, 5.16], [4.66, 4.21, 3.19], [10.14, 3.49, 9.08], [2.76, 2.77, 1.58], [8.31, 0.92, 2.69], [9.71, 9.46, 2.31], [10.05, 0.75, 4.74], [5.24, 6.83, 9.96], [2.8, 4.61, 4.97], [1.22, 4.49, 2.55], [8.59, 4.94, 7.44], [2.47, 3.47, 9.55], [5.0, 8.29, 7.62], [5.02, 2.93, 8.37], [8.11, 7.76, 6.53]]}}, "density": {"method": "The volume that VASP's r²SCAN+rVV10 gave after the learned potential's quench.", "known_error": "It was 4% from the measured density (root mean square) in 45 oxide glasses and dense films.", "g_per_cm3": 5.1}, "thermal_conductivity": {"method": "Calculated by the harmonic theory of Allen and Feldman, in r²SCAN+rVV10 without spin, by our plane-wave PAW DFT code. That relaxed the cell's atoms again at its volume, to 0.003 eV/Å, and found its force constants by perturbation theory, at 500 eV and Γ. They were interpolated to 4×4×4 wavevectors, with the long-ranged forces of the Born charges. A mode's diffusivity sums its couplings to the others by the heat flux, and we gave that sum's delta function a Gaussian's standard deviation of 1.4 meV, which is four spacings of the lower half of the modes. The modes have Bose–Einstein statistics, and the structure is frozen at every temperature. Anharmonicity, the long free paths of sound waves, any electrons' heat and a film's interfaces are left out.", "known_error": "It usually reads low, and it failed its check on films. For about 55 bulk oxide glasses at room temperature, it gave a median 0.8 of the measured value, and 0.65 to 1.1 for eight in ten. About a quarter of those were measured as diffusivities, which we multiplied by our own heat capacities. For 19 oxide and nitride films the median was 0.8 too, but that range was 0.5 to 1.6, and it predicted the changes between one laboratory's films no better than assuming none. In–Zn and In–Ga–Zn oxides read 0.45 to 0.75, and no oxide of Hf or Zr could be checked. Other temperatures are nearly unchecked, and the cold values can be much lower still, as Si₃N₄'s was at 100 K.", "at_300_k_w_per_m_k": 1.05, "along_x_y_and_z_at_300_k_w_per_m_k": [1.02, 1.05, 1.07], "by_temperature_w_per_m_k": {"100 K": 0.405, "150 K": 0.633, "200 K": 0.814, "250 K": 0.949, "300 K": 1.05, "400 K": 1.18, "500 K": 1.26, "600 K": 1.3}}, "dielectric_response": {"method": "Perturbation theory in r²SCAN+rVV10 by our DFT code, on a shifted 2×2×2 mesh, with the ions' part from the harmonic modes at Γ. One soft mode can dominate that part in a cell.", "known_error": "These weren't themselves checked against measurements. In 356 oxide cells both constants were a median 2% above those of a method in VASP, whose static constant erred by about 25% against measured oxides. That one was 1.6 to 1.8 times too high for five of nine films with much La or Zr, and only 0.4 to 0.6 of the four highest measured constants, those of Nb₂O₅, SrTa₂O₆, LaLuO₃ and a bismuth borate.", "electronic_dielectric_constant": 3.47, "static_dielectric_constant": 14.3, "mean_born_charges_e": {"Al": 2.97, "Hf": 4.56, "Nb": 5.1, "O": -2.06}}, "run_times": ["r²SCAN+rVV10 relaxation, perturbation theory with a field and Allen–Feldman sums in our DFT code (103 atoms): 534 s on 16 vCPUs (AMD EPYC)."]}